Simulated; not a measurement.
{"formula": "TiVMn2", "space_group": "P4/mmm", "property": "optical response and colour of a metal", "method": {"name": "r²SCAN", "program": "dft", "known_error": "In our tests on 21 metals, its reflectance near 633 nm missed the measured one by 4 percentage points in the median, but by 19 to 28 in copper, TiN and AuAl₂, and in an earlier test by 38 in VN."}, "notes": ["The spectrum is that of independent particles, without local fields or spin–orbit coupling. The free electrons' damping isn't calculated, but taken as 0.1 eV. The transitions between bands are smeared by 0.1 eV, and their lifetimes, which would smooth peaks and dips, are left out.", "A reflectance is a flat surface's at normal incidence, and the colour is that of its mirror reflection in daylight. They and ε are means over polarisations. The film is free-standing and has that mean ε, and the sunlight is AM1.5G. The sphere is far smaller than the wavelength, and a value for a range is a mean over photon energy. The dip is the lowest clear local minimum from 390 to 750 nm, and its place is only rough.", "These are the figures of the magnetic order that is given, and can change much with that order. The plasma energy and colour can be far off if the moments are false.", "The lowest plasmon is taken as the first energy at which ε₁ rises through zero with an ε₂ under 2, or under 5 if that zero is sharp. The strongest peak of energy loss can lie far higher. Over 8 eV ε₁ often grazes zero, so the plasmon can be many eV wide, and another zero could have counted. Its energy hasn't been tested against measurement.", "The remaining notes are on the crystal's structure and ground state.", "r²SCAN can give a metal moments that are too large, or that the real one lacks, and can choose the wrong order."], "caution": "The crystal's structure or ground state is in some doubt; see the notes after the results.", "structure": {"cell": {"a": 4.218, "c": 2.984}, "sites": [["Ti", "1a", 0, 0, 0], ["V", "1c", 0.5, 0.5, 0], ["Mn", "2e", 0, 0.5, 0.5]], "relaxed_in": "r²SCAN", "starting_structure": "a calculated one from the Open Quantum Materials Database"}, "values": {"unscreened_plasma_energy_of_free_electrons_eV": 4.81, "least_unscreened_plasma_energy_over_polarisations_eV": 4.7, "polarisation_of_plasmon_and_onset": "none, as they are those of the mean ε", "lowest_plasmon_eV": 9.94, "interband_onset_eV": null, "reflectance_percent": {"450 nm": 47, "550 nm": 48, "633 nm": 51, "650 nm": 51}, "permittivity_at_633_nm": {"ε1": 2.3, "ε2": 19}, "dip_in_reflectance": {"wavelength_nm": 480, "reflectance_percent": 47}, "interband_ε2": {"0.5 eV": 52, "0.75 eV": 55, "1 eV": 38, "1.25 eV": 26, "1.5 eV": 25, "2 eV": 19, "3 eV": 18, "5 eV": 11}, "colour_CIELAB": {"L*": 75, "a*": 2, "b*": 2, "C*": 3}, "sunlight_absorbed_by_an_opaque_piece_percent": 42, "daylight_through_a_10_nm_film_percent": 25, "width_of_hyperbolic_range_eV": 0.0, "absorption_of_a_small_sphere_in_water_um2_per_um3": {"400 to 700 nm": 12, "700 to 1350 nm": 5.4}, "mean_interband_ε2_from_800_to_2500_nm": 39}, "ground_state": {"method": "r²SCAN", "program": "dft", "energy_above_hull_meV_per_atom": 23, "magnetic_order": "ferrimagnetic"}, "notes_on_the_results": {"notes": ["The free electrons' plasma energy is 4.81 eV (4.7 across c and 5.0 along c). The mean ε₁ first rises through zero at 1.74 eV, but with an ε₂ of 20 that is too damped to count as a plasmon. The lowest zero that is sharp, or has little loss, is the plasmon at 9.94 eV.", "Up to 8 eV, the mean ε₂ of the transitions between bands has local peaks of 26 at 3.8 eV and 4.4 at 7.5 eV. It is already over 1 at 0.3 eV, the lowest energy that is looked at, so no onset is given. A clear window, in which it stays under 1 just above the plasmon, is looked for only where the plasmon lies under 5 eV.", "The absorption of a small sphere of it in water has no strong, clear peak between 0.5 and 5 eV, but rises to 40 μm² per μm³ by 5 eV. The sphere's plasmon needs ε₁ near −3.5 and a small ε₂.", "The remaining notes are on the crystal's structure and ground state.", "Another structure of this formula, one from OQMD in space group P4/mmm too but with its atoms arranged differently, lies 17 meV per atom below the crystal."]}, "run_times": {"this_property": ["r²SCAN single point with independent-particle optics (4 atoms, 3,872 k-points, 1,936-point k-mesh for the optics, 68 bands, k·p interpolation between the k-points, spin-polarised): 3.5 min on 4 vCPUs (Intel Xeon)."]}}